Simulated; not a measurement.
{"formula": "C10H22MnN4O16P4", "space_group": "P-1", "property": "electric field gradients and quadrupole couplings", "method": {"name": "r²SCAN+U+rVV10 (U = 1.7 eV on Mn)", "program": "dft", "known_error": "In our tests on 74 crystals, none a known magnet or with a U, 83 quadrupole couplings lay typically 10% from the measured ones, but small ones can be far off, and in four salts with nearly degenerate d orbitals Fe's Mössbauer splittings were mostly 1.6 to 3 times too large."}, "notes": ["The gradients are for atoms at rest. Vzz is the tensor's principal value of largest size. A coupling is the size of eQVzz/h, for the isotope's tabulated quadrupole moment Q (Stone, IAEA, INDC(NDS)-0833, 2021). A site's number counts its element's sites in the structure's order.", "The gradients are those of the magnetic state, whose order, uneven filling of the orbitals or slight distortion can give a site a gradient or an asymmetry that the structure's symmetry forbids. Where it makes a site's atoms differ, the largest is given. An NQR line leaves out the hyperfine field of that order, which would split it.", "Our tests had no ²H, and no ¹⁴N in a molecule. Where water or a CH₃, NH₃ or NH₄ group turns, a measured coupling is an average, and can be far smaller.", "The remaining notes are on the crystal's structure and ground state.", "In our tests on oxides of divalent Mn or Ni, the gap in r²SCAN with a U was mostly too narrow, by up to 1.8 eV.", "r²SCAN+U+rVV10 can choose the wrong magnetic order, or give one to a crystal that really has none."], "caution": "Some of these results are doubtful; see the notes after them.", "structure": {"cell": {"a": 7.197, "b": 8.69, "c": 9.412, "alpha": 105.26, "beta": 108.71, "gamma": 98.05}, "sites": [["N", "2i", 0.1625, 0.9215, 0.4184], ["N", "2i", 0.2504, 0.8429, 0.624], ["H", "2i", 0.0128, 0.624, 0.5365], ["H", "2i", 0.0143, 0.6836, 0.9992], ["H", "2i", 0.095, 0.2807, 0.7324], ["H", "2i", 0.1631, 0.9936, 0.3457], ["H", "2i", 0.2465, 0.7554, 0.0408], ["H", "2i", 0.26, 0.8094, 0.834], ["H", "2i", 0.323, 0.5373, 0.3873], ["H", "2i", 0.3468, 0.5288, 0.0316], ["H", "2i", 0.3911, 0.4561, 0.6469], ["H", "2i", 0.4191, 0.0702, 0.6275], ["H", "2i", 0.4711, 0.9524, 0.8481], ["Mn", "1a", 0, 0, 0], ["C", "2i", 0.0262, 0.7761, 0.3816], ["C", "2i", 0.0804, 0.7271, 0.5117], ["C", "2i", 0.2969, 0.9606, 0.5653], ["C", "2i", 0.3668, 0.8327, 0.7776], ["C", "2i", 0.482, 0.6966, 0.7711], ["P", "2i", 0.3452, 0.2859, 0.3369], ["P", "2i", 0.3803, 0.2763, 0.016], ["O", "2i", 0.1174, 0.7845, 0.0338], ["O", "2i", 0.1895, 0.1235, 0.2482], ["O", "2i", 0.2302, 0.1119, 0.9382], ["O", "2i", 0.2302, 0.4264, 0.3219], ["O", "2i", 0.2622, 0.4157, 0.0137], ["O", "2i", 0.3366, 0.5417, 0.6991], ["O", "2i", 0.4626, 0.6991, 0.0567], ["O", "2i", 0.4693, 0.3117, 0.5084]], "relaxed_in": "r²SCAN+U+rVV10 (U = 1.7 eV on Mn)", "starting_structure": "a measured one from the Crystallography Open Database"}, "values": {"sites": {"N1": {"Vzz_1e21_V_per_m2": 3.1, "asymmetry": 0.65, "isotope": "14N", "quadrupole_coupling_size_MHz": 1.53, "highest_NQR_line_MHz": 1.4}, "N2": {"Vzz_1e21_V_per_m2": -4.3, "asymmetry": 0.07, "isotope": "14N", "quadrupole_coupling_size_MHz": 2.13, "highest_NQR_line_MHz": 1.63}, "H1": {"Vzz_1e21_V_per_m2": 2.96, "asymmetry": 0.08, "isotope": "2H", "quadrupole_coupling_size_MHz": 0.205, "highest_NQR_line_MHz": 0.158}, "H2": {"Vzz_1e21_V_per_m2": 3.99, "asymmetry": 0.13, "isotope": "2H", "quadrupole_coupling_size_MHz": 0.276, "highest_NQR_line_MHz": 0.216}, "H3": {"Vzz_1e21_V_per_m2": 2.93, "asymmetry": 0.08, "isotope": "2H", "quadrupole_coupling_size_MHz": 0.203, "highest_NQR_line_MHz": 0.156}, "H4": {"Vzz_1e21_V_per_m2": 2.33, "asymmetry": 0.17, "isotope": "2H", "quadrupole_coupling_size_MHz": 0.161, "highest_NQR_line_MHz": 0.128}, "H5": {"Vzz_1e21_V_per_m2": 3.2, "asymmetry": 0.15, "isotope": "2H", "quadrupole_coupling_size_MHz": 0.221, "highest_NQR_line_MHz": 0.175}, "H6": {"Vzz_1e21_V_per_m2": 2.64, "asymmetry": 0.09, "isotope": "2H", "quadrupole_coupling_size_MHz": 0.182, "highest_NQR_line_MHz": 0.141}, "H7": {"Vzz_1e21_V_per_m2": 2.81, "asymmetry": 0.1, "isotope": "2H", "quadrupole_coupling_size_MHz": 0.194, "highest_NQR_line_MHz": 0.151}, "H8": {"Vzz_1e21_V_per_m2": 2.12, "asymmetry": 0.17, "isotope": "2H", "quadrupole_coupling_size_MHz": 0.147, "highest_NQR_line_MHz": 0.116}, "H9": {"Vzz_1e21_V_per_m2": 3.4, "asymmetry": 0.18, "isotope": "2H", "quadrupole_coupling_size_MHz": 0.235, "highest_NQR_line_MHz": 0.187}, "H10": {"Vzz_1e21_V_per_m2": 2.82, "asymmetry": 0.1, "isotope": "2H", "quadrupole_coupling_size_MHz": 0.195, "highest_NQR_line_MHz": 0.151}, "H11": {"Vzz_1e21_V_per_m2": 2.71, "asymmetry": 0.1, "isotope": "2H", "quadrupole_coupling_size_MHz": 0.187, "highest_NQR_line_MHz": 0.145}, "Mn": {"Vzz_1e21_V_per_m2": 2.96, "asymmetry": 0.91, "Vzz_axis": "at 74° to its shortest bond (to O)", "isotope": "55Mn", "quadrupole_coupling_size_MHz": 23.6, "highest_NQR_line_MHz": 6.34}, "C1": {"Vzz_1e21_V_per_m2": -2.72, "asymmetry": 0.24}, "C2": {"Vzz_1e21_V_per_m2": -2.72, "asymmetry": 0.41}, "C3": {"Vzz_1e21_V_per_m2": -1.85, "asymmetry": 0.15}, "C4": {"Vzz_1e21_V_per_m2": 3.71, "asymmetry": 0.4}, "C5": {"Vzz_1e21_V_per_m2": 3.16, "asymmetry": 0.23}, "P1": {"Vzz_1e21_V_per_m2": 2.92, "asymmetry": 0.69}, "P2": {"Vzz_1e21_V_per_m2": 3.31, "asymmetry": 0.55}, "O1": {"Vzz_1e21_V_per_m2": -14.4, "asymmetry": 0.72, "isotope": "17O", "quadrupole_coupling_size_MHz": 8.89, "highest_NQR_line_MHz": 2.46}, "O2": {"Vzz_1e21_V_per_m2": 7.95, "asymmetry": 0.29, "isotope": "17O", "quadrupole_coupling_size_MHz": 4.92, "highest_NQR_line_MHz": 1.45}, "O3": {"Vzz_1e21_V_per_m2": 7.98, "asymmetry": 0.17, "isotope": "17O", "quadrupole_coupling_size_MHz": 4.94, "highest_NQR_line_MHz": 1.47}, "O4": {"Vzz_1e21_V_per_m2": 11.2, "asymmetry": 0.86, "isotope": "17O", "quadrupole_coupling_size_MHz": 6.9, "highest_NQR_line_MHz": 1.87}, "O5": {"Vzz_1e21_V_per_m2": 10.6, "asymmetry": 0.83, "isotope": "17O", "quadrupole_coupling_size_MHz": 6.56, "highest_NQR_line_MHz": 1.78}, "O6": {"Vzz_1e21_V_per_m2": 16.9, "asymmetry": 0.99, "isotope": "17O", "quadrupole_coupling_size_MHz": 10.5, "highest_NQR_line_MHz": 2.77}, "O7": {"Vzz_1e21_V_per_m2": 7.92, "asymmetry": 0.21, "isotope": "17O", "quadrupole_coupling_size_MHz": 4.9, "highest_NQR_line_MHz": 1.46}, "O8": {"Vzz_1e21_V_per_m2": 7.52, "asymmetry": 0.17, "isotope": "17O", "quadrupole_coupling_size_MHz": 4.65, "highest_NQR_line_MHz": 1.39}}}, "ground_state": {"method": "r²SCAN+U+rVV10", "program": "dft", "energy_above_hull_meV_per_atom": 195, "magnetic_order": "ferromagnetic", "kind_of_order_is_decided_in_this_method": false}, "notes_on_the_results": {"notes": ["By Löwdin's projections, Mn's d orbitals hold 5.19 electrons, and dxy + dx²−y² − (dxz + dyz)/2 − dz² is +0.02, with z along the axis of Vzz. These counts move charge from anions to cations, so they compare only between sites with like neighbours, and to about 0.03 electron. A positive imbalance makes Vzz more positive, but uneven p orbitals, which aren't counted, often outweigh it.", "Where the asymmetry is near 1, Vzz's sign and axis say little.", "The remaining notes are on the crystal's structure and ground state.", "The magnetic order is undecided, since the lowest states are too close to rank with confidence. The spins lie 7.2 Å or more apart and hardly couple, so they would be paramagnetic at all but the lowest temperatures."]}, "run_times": {"this_property": ["r²SCAN+U+rVV10 single point with electric field gradients (57 atoms, 96 k-points, spin-polarised): 92 s on 16 vCPUs (AMD EPYC).", "r²SCAN+U+rVV10 single point (57 atoms, 96 k-points, spin-polarised): 1.7 min on 16 vCPUs (AMD EPYC).", "Together these used 52 vCPU-minutes."]}}